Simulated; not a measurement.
{"formula": "Ti6CoIn2", "space_group": "P-62m", "property": "relaxed structure and formation energy", "method": {"name": "r²SCAN", "program": "dft", "known_error": "On alloys and other crystals with few anions or none in our tests, it missed measured formation enthalpies by 0.05 eV per atom and volumes by 1.5% on average. Its competing phases and elements may have used any of our builds. Put on one zero, their energies agreed within 0.13 meV per atom in nine of ten, but about one magnetic run in fifty ended in another state."}, "notes": ["A learned potential took the relaxation's first steps, and DFT finished it. No distortion of lower symmetry was looked for, except any that an order of spins or orbitals brings, so the crystal may be unstable against one.", "The hull is built from a list of measured and predicted phases of these elements, in the same method. Most of those were relaxed by a learned potential and then loosely by DFT, which in a few left the potential's cell as it was.", "In our tests the cohesive energies of 22 transition metals missed by 0.4 eV per atom on average, and a compound carries its elements' errors in proportion.", "The states at the Fermi level are averaged over about 0.1 eV.", "A label such as Ti1 counts that element's sites, in the structure's order.", "The formation energy is relative to ω-Ti (lower in r²SCAN than its usual form), ferromagnetic fcc Co (lower in r²SCAN than its usual form) and tetragonal In.", "Our list of phases has no other structure of this formula, so none was compared.", "r²SCAN puts the magnetic metals Cr, Fe and Co too low in energy beside many of their compounds, so one that has been made can seem unstable, most of all where that element is among its competing phases. In our tests, the formation energies of CoSb, Co₂P, Zr₂Co, HfCo₂, FeGe, FeSi and Cr₃Si lay about 0.1 to 0.2 eV per atom above measured ones, but those of Pt's alloys with Cr or Fe (CrPt₃, FePt, FePt₃ and Fe₃Pt) lay about as far below.", "r²SCAN can give a metal moments that are too large, or that the real one lacks, and can choose the wrong order."], "caution": "Some of these results are doubtful; see the notes after them.", "structure": {"cell": {"a": 7.627, "c": 3.15}, "sites": [["Ti", "3f", 0.3749, 0, 0], ["Ti", "3g", 0.7602, 0, 0.5], ["Co", "1a", 0, 0, 0], ["In", "2d", "1/3", "2/3", 0.5]], "relaxed_in": "r²SCAN", "before_relaxation": {"source": "a calculated one from the Alexandria database", "space_group": "P-62m", "cell": {"a": 7.631, "c": 3.16}, "sites": [["Ti", "3f", 0.3712, 0, 0], ["Ti", "3g", 0.7593, 0, 0.5], ["Co", "1a", 0, 0, 0], ["In", "2d", "1/3", "2/3", 0.5]]}}, "values": {"formation_energy_eV_per_atom": -0.197, "energy_above_hull_meV_per_atom": 57, "cohesive_energy_eV_per_atom": 4.38, "band_gap_eV": 0.0, "states_at_fermi_level_per_eV_per_atom": 1.12, "unenhanced_sommerfeld_coefficient_mJ_per_K2_per_mol_of_atoms": 2.64, "density_g_per_cm3": 6.02, "volume_Å3_per_atom": 17.63, "magnetic_order": "antiferromagnetic", "kind_of_order_is_decided_in_this_method": true, "net_moment_μB_per_formula_unit": 0.0, "dimensions_of_bonding": 3, "is_polar": false, "nearest_neighbours_Å": {"Ti–Co": 2.41, "Ti–In": 2.87}, "neighbours": {"Ti1": "1 Co at 2.86 Å, 4 In at 2.87 Å and 8 Ti (4 at 2.96, 2 at 3.15 and 2 at 3.33 Å)", "Ti2": "2 Co at 2.41 Å (81° apart), 10 Ti at 2.96 to 3.33 Å and 2 In at 2.96 Å", "Co": "9 Ti (6 at 2.41 and 3 at 2.86 Å)", "In": "9 Ti (6 at 2.87 and 3 at 2.96 Å) and 2 In at 3.15 Å"}, "shortest_distances_of_other_pairs_Å": {"Co–Co": 3.15}, "lowest_mixture_of_other_formulas": [{"formula": "Ti3In", "space_group": "I4/mmm", "share_of_atoms": 0.444, "formation_energy_eV_per_atom": -0.197, "structure_is_from": "the Materials Project"}, {"formula": "Ti2In", "space_group": "I4/mmm", "share_of_atoms": 0.333, "formation_energy_eV_per_atom": -0.227, "structure_is_from": "OQMD"}, {"formula": "TiCo", "space_group": "Pm-3m", "share_of_atoms": 0.222, "formation_energy_eV_per_atom": -0.408, "structure_is_from": "the Materials Project"}], "energy_above_that_mixture_meV_per_atom": 57}, "notes_on_the_results": {"notes": ["In its magnetic order, a distortion strains the crystal by up to 0.2%, which is averaged out in the structure that is given."]}, "run_times": {"relaxation_and_ground_state": ["The learned potential PET-OMat, first guess at the structure, which DFT may not use (9 atoms): 8 s on 4 vCPUs (AMD EPYC).", "r²SCAN single point, 8 runs (9 atoms): from 13 s (351 k-points, light settings) to 39 s (351 k-points, spin-polarised, light settings) on 4 vCPUs (AMD EPYC), summing to 3.0 min.", "r²SCAN single point, 4 runs (18 atoms, spin-polarised): from 21 s (189 k-points, light settings) to 70 s (324 k-points, light settings) on 16 vCPUs (AMD EPYC), summing to 3.4 min.", "r²SCAN relaxation, 3 runs (spin-polarised): from 26 s (9 atoms, 300 k-points, 6 steps) to 63 s (18 atoms, 135 k-points, 5 steps) on 16 vCPUs (AMD EPYC), summing to 1.9 min.", "r²SCAN relaxation (9 atoms, 300 k-points, 5 steps): 18 s on 4 vCPUs (AMD EPYC).", "r²SCAN single point with band energies (18 atoms, 300 k-points, bands at 132 k-points, spin-polarised): 1.9 min on 16 vCPUs (AMD EPYC).", "Together these used 2.2 vCPU-hours."]}}